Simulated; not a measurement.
{"formula": "Ca4Au2Bi5", "space_group": "P2/m", "property": "relaxed structure and formation energy", "method": {"name": "r²SCAN+rVV10", "program": "dft"}, "notes": ["The values with spin–orbit coupling rest on a further run, with no atom moved. All the others leave it out.", "The hull is built from a list of measured and predicted phases of these elements, in the same method. Most of those were relaxed by a learned potential and then loosely by DFT, which in a few left the potential's cell as it was.", "In our tests the cohesive energies of 22 transition metals missed by 0.4 eV per atom on average, and a compound carries its elements' errors in proportion.", "Without spin–orbit coupling, which lowers free atoms of Tl, Pb, Bi and Po, the cohesive energy is too high.", "The states at the Fermi level are averaged over about 0.1 eV.", "A label such as Ca1 counts that element's sites, in the structure's order.", "The formation energy is relative to fcc Ca, fcc Au and rhombohedral Bi.", "Our list of phases has no other structure of this formula, so none was compared."], "values": {"formation_energy_eV_per_atom": -0.678, "energy_above_hull_meV_per_atom": 100, "cohesive_energy_eV_per_atom": 3.33, "band_gap_eV": 0.0, "states_at_fermi_level_per_eV_per_atom": 0.38, "unenhanced_sommerfeld_coefficient_mJ_per_K2_per_mol_of_atoms": 0.89, "density_g_per_cm3": 8.66, "volume_Å3_per_atom": 27.89, "magnetic_order": "none", "formation_energy_with_spin_orbit_eV_per_atom": -0.675, "band_gap_with_spin_orbit_eV": 0.0, "states_at_fermi_level_with_spin_orbit_per_eV_per_atom": 0.37, "dimensions_of_bonding": 3, "is_polar": false, "nearest_neighbours_Å": {"Au–Au": 2.78, "Au–Bi": 2.96, "Ca–Au": 3.05, "Bi–Bi": 3.32}, "neighbours": {"Ca1": "4 Au (2 at 3.05 and 2 at 3.22 Å), 6 Bi (2 at 3.32, 2 at 3.48 and 2 at 3.50 Å) and 2 Ca at 3.58 Å", "Ca2": "2 Au at 3.25 Å, 8 Bi (2 at 3.36, 2 at 3.38 and 4 at 3.45 Å) and 3 Ca (2 at 3.58 and 1 at 4.00 Å)", "Au": "3 Au (1 at 2.78 and 2 at 3.58 Å), 2 Bi at 2.96 and 2.97 Å and 6 Ca (2 at 3.05, 2 at 3.22 and 2 at 3.25 Å)", "Bi1": "6 Bi (2 at 3.32, 2 at 3.35 and 2 at 3.58 Å) and 4 Ca at 3.45 Å", "Bi2": "1 Au at 2.97 Å, 1 Bi at 3.35 Å and 6 Ca (2 at 3.38, 2 at 3.48 and 2 at 3.50 Å)", "Bi3": "1 Au at 2.96 Å, 6 Ca (2 at 3.32, 2 at 3.36 and 2 at 3.45 Å) and 1 Bi at 3.32 Å"}, "lowest_mixture_of_other_formulas": [{"formula": "CaAuBi", "space_group": "F-43m", "share_of_atoms": 0.545, "formation_energy_eV_per_atom": -0.794, "structure_is_from": "the Materials Project"}, {"formula": "CaBi2", "space_group": "Cmcm", "share_of_atoms": 0.295, "formation_energy_eV_per_atom": -0.641, "structure_is_from": "the Materials Project"}, {"formula": "Ca11Bi10", "space_group": "I4/mmm", "share_of_atoms": 0.159, "formation_energy_eV_per_atom": -0.98, "structure_is_from": "the Materials Project"}], "energy_above_that_mixture_meV_per_atom": 100}, "structure": {"cell": {"a": 8.356, "b": 3.585, "c": 10.242, "beta": 90.69}, "sites": [["Ca", "2m", 0.2584, 0, 0.5741], ["Ca", "2m", 0.3196, 0, 0.1263], ["Au", "2n", 0.4259, 0.5, 0.3775], ["Bi", "1b", 0, 0.5, 0], ["Bi", "2n", 0.0767, 0.5, 0.3213], ["Bi", "2n", 0.3426, 0.5, 0.8391]], "relaxed_in": "r²SCAN+rVV10", "before_relaxation": {"source": "a calculated one from the Alexandria database", "space_group": "P2/m", "cell": {"a": 8.348, "b": 3.681, "c": 10.394, "beta": 93.23}, "sites": [["Ca", "2m", 0.2672, 0, 0.5685], ["Ca", "2m", 0.308, 0, 0.1309], ["Au", "2n", 0.4244, 0.5, 0.3722], ["Bi", "1b", 0, 0.5, 0], ["Bi", "2n", 0.0567, 0.5, 0.3236], ["Bi", "2n", 0.3437, 0.5, 0.8435]]}}, "notes_on_the_results": {"notes": ["DFT reaches this structure both by itself and after a learned potential has taken the relaxation's first steps. No distortion of lower symmetry was looked for, except any that an order of spins or orbitals brings, so the crystal may be unstable against one.", "No moments survive from a start with parallel spins."], "on_the_method": {"known_error": "On compounds with a large volume per atom in our tests, it missed measured formation enthalpies by 0.06 eV per atom and volumes by 1.7% on average. Its competing phases and elements may have used any of our builds. Put on one zero, their energies agreed within 0.13 meV per atom in nine of ten, but about one magnetic run in fifty ended in another state."}}, "run_times": {"relaxation_and_ground_state": ["The learned potential PET-MAD, first guess at the structure, which DFT may not use (11 atoms): 15 s on 4 vCPUs (AMD EPYC).", "r²SCAN+rVV10 single point, 2 runs (11 atoms, 30 k-points, spin-polarised): 24 to 28 s each on 4 vCPUs (Intel Xeon).", "r²SCAN+rVV10 single point, 3 runs (11 atoms): from 11 s (120 k-points, light settings) to 18 s (280 k-points) on 16 vCPUs (Intel Xeon), summing to 43 s.", "r²SCAN+rVV10 relaxation, 3 runs (11 atoms): from 18 s (48 k-points, 7 steps) to 35 s (280 k-points, 5 steps) on 16 vCPUs (Intel Xeon), summing to 75 s.", "r²SCAN+rVV10 single point with band energies (11 atoms, 144 k-points, bands at 220 k-points): 29 s on 16 vCPUs (Intel Xeon).", "r²SCAN+rVV10 single point with density of states (11 atoms, 72 k-points, 576-point k-mesh for the density of states): 30 s on 16 vCPUs (Intel Xeon).", "r²SCAN+rVV10+SOC single point with density of states (11 atoms, 72 k-points, 576-point k-mesh for the density of states): 2.8 min on 16 vCPUs (Intel Xeon).", "Together these used 97 vCPU-minutes."]}}